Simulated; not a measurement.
{"formula": "KNa2CuH4", "space_group": "I-4", "property": "band gap", "method": {"name": "HSE06, without phonons or spin–orbit coupling, but for the values that name the coupling", "program": "dft", "known_error": "In our tests on 80 compounds of Cu or Ag, HSE06 missed the measured gap by 0.35 eV on average, and was usually too narrow."}, "notes": ["Coordinates of k are in the reciprocal axes of the conventional cell."], "values": {"band_gap_eV": 2.56, "gap_type": "indirect", "valence_top_at": "Γ", "conduction_bottom_at": "zone-boundary point k = (0.5, 0.5, 0)", "least_direct_gap_eV": 3.0, "least_direct_gap_at": "zone-boundary point k = (0.5, 0.5, 0)", "band_gap_with_spin_orbit_eV": 2.56}, "structure": {"cell": {"a": 5.214, "c": 8.966}, "sites": [["K", "2a", 0, 0, 0], ["Na", "2b", 0, 0, 0.5], ["Na", "2c", 0, 0.5, 0.25], ["Cu", "2d", 0, 0.5, 0.75], ["H", "8g", 0.1595, 0.2748, 0.661]], "relaxed_in": "r²SCAN", "starting_structure": "a calculated one from the Alexandria database"}, "ground_state": {"method": "r²SCAN", "program": "dft", "energy_above_hull_meV_per_atom": 89, "band_gap_eV": 1.84, "magnetic_order": "none"}, "notes_on_the_results": {"notes": ["Spin–orbit coupling doesn't change the gap in r²SCAN on this structure, and so is taken not to change HSE06's."]}, "run_times": {"this_property": ["HSE06 single point with band energies (8 atoms, 75 k-points, bands at 4 k-points): 10 s on 16 vCPUs (Intel Xeon).", "r²SCAN+SOC single point with band energies (8 atoms, 75 k-points, with a search for the band edges over many further k-points): 10 s on 16 vCPUs (Intel Xeon).", "Together these used 5.3 vCPU-minutes.", "Of these, the runs added for a study of the band edges with spin–orbit coupling (methods run: r²SCAN+SOC) used 2.7 vCPU-minutes.", "A calculation may also rest on runs that weren't added for it."]}}